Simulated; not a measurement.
{"formula": "Am2OI3", "space_group": "C2/m", "property": "electric field gradients and quadrupole couplings", "method": {"name": "r²SCAN+rVV10", "program": "dft", "known_error": "In our tests on 74 crystals, none a known magnet or with a U, 83 quadrupole couplings lay typically 10% from the measured ones, but small ones can be far off, and in four salts with nearly degenerate d orbitals Fe's Mössbauer splittings were mostly 1.6 to 3 times too large."}, "notes": ["The gradients are for atoms at rest. Vzz is the tensor's principal value of largest size. A coupling is the size of eQVzz/h, for the isotope's tabulated quadrupole moment Q (Stone, IAEA, INDC(NDS)-0833, 2021). A site's number counts its element's sites in the structure's order.", "Spin–orbit coupling is left out, which can move the gradients at and beside Am and I. In our tests it moved some heavy elements' by next to nothing, and Bi's in Bi₂Se₃ by over half.", "The gradients are those of the magnetic state, whose order, uneven filling of the orbitals or slight distortion can give a site a gradient or an asymmetry that the structure's symmetry forbids. Where it makes a site's atoms differ, the largest is given. An NQR line leaves out the hyperfine field of that order, which would split it.", "The remaining notes are on the crystal's structure and ground state.", "Nearly all the compounds of Am from which the hull is built are copies of like elements' compounds, so a missing competing phase is likelier than usual.", "A partly filled 5f shell has several states in r²SCAN, and a calculation can end in one that is up to 0.1 eV per atom above the lowest, with another gap and another ranking of the magnetic orders. In our tests, r²SCAN's volumes for metals with moments on americium ran from 4 to 15% too large. In our tests against measurement, r²SCAN bound trivalent americium too weakly, by about 0.8 eV for each Am atom, and tetravalent by 0.4. So it can make americium divalent where it really isn't.", "The ground state's moments on americium are the spins alone, without the orbital moments that spin–orbit coupling brings. In trivalent americium, the usual kind, the orbital moment cancels the spin, so americium may really have no moment.", "DFT can miss strong correlation in the 5f bands of americium, so the real states at the Fermi level may be quite different.", "Without a U, r²SCAN+rVV10 can turn an insulating oxide or halide with moments into a metal.", "r²SCAN+rVV10 can give a metal moments that are too large, or that the real one lacks, and can choose the wrong order."], "caution": "Some of these results are doubtful; see the notes after them.", "structure": {"cell": {"a": 18.337, "b": 4.15, "c": 11.73, "beta": 120.27}, "sites": [["Am", "4i", 0.0775, 0, 0.4534], ["Am", "4i", 0.3719, 0, 0.2204], ["O", "4i", 0.0679, 0, 0.6453], ["I", "4i", 0.1611, 0, 0.0113], ["I", "4i", 0.275, 0, 0.3806], ["I", "4i", 0.4506, 0, 0.7707]], "relaxed_in": "r²SCAN+rVV10", "starting_structure": "a guess, made by putting other elements into a known structure and scaling its cell"}, "values": {"sites": {"Am1": {"Vzz_1e21_V_per_m2": null}, "Am2": {"Vzz_1e21_V_per_m2": null}, "O": {"Vzz_1e21_V_per_m2": 2.16, "asymmetry": 0.25, "isotope": "17O", "quadrupole_coupling_size_MHz": 1.34, "highest_NQR_line_MHz": 0.396}, "I1": {"Vzz_1e21_V_per_m2": 11.3, "asymmetry": 0.25, "Vzz_axis": "at 44° to its shortest bond (to Am)", "isotope": "127I", "quadrupole_coupling_size_MHz": 188, "highest_NQR_line_MHz": 55.7}, "I2": {"Vzz_1e21_V_per_m2": 13.3, "asymmetry": 0.24, "Vzz_axis": "at 44° to its shortest bond (to Am)", "isotope": "127I", "quadrupole_coupling_size_MHz": 222, "highest_NQR_line_MHz": 65.8}, "I3": {"Vzz_1e21_V_per_m2": 14.2, "asymmetry": 0.0, "Vzz_axis": "at 47° to its shortest bond (to Am)", "isotope": "127I", "quadrupole_coupling_size_MHz": 236, "highest_NQR_line_MHz": 70.8}}}, "ground_state": {"method": "r²SCAN+rVV10", "program": "dft", "energy_above_hull_meV_per_atom": 86, "magnetic_order": "ferromagnetic", "kind_of_order_is_decided_in_this_method": false}, "notes_on_the_results": {"notes": ["In 10²¹ V/m², Vzz comes out as +28.1 (asymmetry 0.73) at Am1 and −12.0 (asymmetry 0.87) at Am2. That isn't given as a value, since the f shell may be partly filled, and this calculation can't be relied on for which of its orbitals are filled.", "By Löwdin's projections, I1's p orbital along the axis of Vzz holds 1.69 electrons, and the two across it 1.77 each on average; I2's p orbital along the axis of Vzz holds 1.67 electrons, and the two across it 1.73 each on average; I3's p orbital along the axis of Vzz holds 1.68 electrons, and the two across it 1.73 each on average. These counts move charge from anions to cations, so they compare only between sites with like neighbours, and to about 0.03 electron. In our tests an imbalance of under 0.2 electron followed the gradient poorly.", "At O, a coarser mesh of k-points may change the gradient by up to a quarter, or by 0.04 × 10²¹ V/m² where it is small.", "Where the asymmetry is near 1, Vzz's sign and axis say little.", "The remaining notes are on the crystal's structure and ground state.", "The magnetic order is undecided, since the lowest states are too close to rank with confidence."]}, "run_times": {"this_property": ["r²SCAN+rVV10 single point with electric field gradients, 2 runs (12 atoms, spin-polarised): 2.4 min (240 k-points) and 7.5 min (500 k-points) on 16 vCPUs (Intel Xeon).", "r²SCAN+rVV10 single point (12 atoms, 288 k-points, spin-polarised): 5.3 min on 16 vCPUs (Intel Xeon).", "Together these used 4.0 vCPU-hours."]}}